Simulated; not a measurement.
{"material": "amorphous Zr₇₄Si₂₆ oxide", "nominal_atomic_percent": {"O": 66.67, "Si": 8.67, "Zr": 24.67}, "how_its_cells_were_made": "The learned potential PET-MAD-S 1.6 cooled 6 melts of about 102 atoms (starting temperature 3800 to 4300 K) at 84 to 95 K/ps, with its pressure corrected to DFT's, to 45% of their starting temperature, and then to 300 K in a few ps. VASP, in r²SCAN+rVV10 without spin, then relaxed each glass's atoms and volume at 0 K. Springs kept the hot anions from pairing. So fast a quench leaves more disorder than a real glass has, and the composition may really crystallise or unmix.", "cell": "Number 5 of 6. One cell's values scatter about the glass's.", "atoms_in_the_cell": {"O": 68, "Si": 9, "Zr": 25}, "structure": {"method": "A learned potential's quench, last relaxed in r²SCAN+rVV10 by our DFT code.", "cubic_cell_side_angstrom": 11.099, "positions_angstrom": {"O": [[6.15, 6.15, 2.18], [8.31, 5.31, 0.52], [3.31, 1.31, 4.29], [1.36, 2.95, 7.71], [7.16, 1.93, 7.68], [10.75, 8.15, 5.23], [10.31, 2.84, 1.74], [0.23, 8.69, 2.73], [1.62, 2.56, 2.59], [8.91, 10.35, 6.11], [2.82, 5.75, 8.7], [2.11, 9.48, 0.21], [1.3, 6.39, 6.61], [5.44, 3.7, 7.06], [10.8, 10.42, 9.89], [0.01, 8.53, 7.9], [1.19, 6.3, 3.41], [9.77, 3.39, 6.75], [3.8, 1.23, 7.21], [6.93, 5.64, 8.42], [6.05, 0.11, 3.39], [6.11, 0.37, 10.68], [1.19, 2.54, 10.18], [7.34, 1.29, 5.24], [8.34, 10.0, 0.68], [0.58, 7.56, 10.49], [10.0, 1.3, 8.28], [9.88, 0.18, 2.5], [6.55, 3.16, 10.72], [1.16, 11.07, 3.5], [8.43, 6.13, 3.08], [9.38, 1.11, 10.86], [8.8, 8.62, 3.64], [8.27, 10.48, 8.93], [8.66, 3.44, 9.35], [10.54, 0.78, 5.11], [8.81, 7.25, 9.53], [3.3, 3.29, 0.9], [10.16, 5.56, 5.2], [6.87, 7.92, 0.18], [10.61, 5.49, 8.49], [6.46, 6.03, 4.92], [4.13, 2.98, 9.49], [6.41, 8.71, 5.28], [3.41, 0.62, 10.54], [6.59, 8.39, 8.56], [3.62, 6.09, 6.16], [7.89, 1.46, 1.59], [3.26, 7.42, 1.64], [5.29, 2.23, 2.07], [7.48, 3.78, 2.27], [10.47, 4.16, 10.75], [4.9, 5.76, 10.75], [3.44, 4.53, 4.1], [2.24, 10.75, 8.55], [5.63, 8.74, 2.55], [0.55, 3.58, 4.78], [10.58, 6.52, 1.47], [5.46, 2.95, 4.55], [2.17, 10.44, 5.8], [3.72, 9.88, 3.96], [8.33, 7.48, 7.02], [2.94, 8.25, 7.78], [4.65, 9.19, 10.71], [5.59, 10.64, 6.95], [1.72, 5.33, 0.39], [4.11, 10.79, 1.63], [9.23, 2.92, 4.34]], "Si": [[3.54, 10.26, 0.19], [10.11, 3.93, 5.26], [2.73, 6.68, 7.41], [7.55, 5.35, 1.97], [4.95, 10.17, 2.91], [8.92, 0.27, 1.19], [2.55, 10.97, 4.32], [7.6, 7.08, 8.48], [9.57, 0.22, 9.43]], "Zr": [[10.24, 7.02, 3.43], [3.62, 2.82, 3.01], [11.01, 1.83, 3.38], [9.04, 1.32, 6.35], [3.55, 10.19, 7.15], [5.64, 1.7, 6.4], [1.02, 3.48, 0.82], [10.39, 7.04, 7.0], [6.97, 7.66, 3.74], [2.56, 1.75, 8.76], [1.1, 9.2, 9.37], [10.12, 6.19, 10.58], [5.11, 4.85, 5.44], [7.28, 9.46, 6.82], [5.11, 7.37, 0.82], [6.92, 1.98, 3.34], [1.36, 7.62, 1.35], [1.74, 5.3, 4.91], [6.89, 9.64, 10.37], [10.41, 9.89, 4.25], [3.36, 4.76, 10.36], [5.0, 1.87, 0.09], [10.76, 3.45, 8.71], [8.6, 3.19, 0.38], [6.77, 3.66, 8.78]]}}, "density": {"method": "The volume that VASP's r²SCAN+rVV10 gave after the learned potential's quench.", "known_error": "It was 4% from the measured density (root mean square) in 45 oxide glasses and dense films.", "g_per_cm3": 4.4}, "thermal_conductivity": {"method": "Calculated by the harmonic theory of Allen and Feldman, in r²SCAN+rVV10 without spin, by our plane-wave PAW DFT code. That relaxed the cell's atoms again at its volume, to 0.003 eV/Å, and found its force constants by perturbation theory, at 500 eV and Γ. They were interpolated to 4×4×4 wavevectors, with the long-ranged forces of the Born charges. A mode's diffusivity sums its couplings to the others by the heat flux, and we gave that sum's delta function a Gaussian's standard deviation of 1.2 meV, which is four spacings of the lower half of the modes. The modes have Bose–Einstein statistics, and the structure is frozen at every temperature. Anharmonicity, the long free paths of sound waves, any electrons' heat and a film's interfaces are left out.", "known_error": "It usually reads low, and it failed its check on films. For about 55 bulk oxide glasses at room temperature, it gave a median 0.8 of the measured value, and 0.65 to 1.1 for eight in ten. About a quarter of those were measured as diffusivities, which we multiplied by our own heat capacities. For 19 oxide and nitride films the median was 0.8 too, but that range was 0.5 to 1.6, and it predicted the changes between one laboratory's films no better than assuming none. In–Zn and In–Ga–Zn oxides read 0.45 to 0.75, and no oxide of Hf or Zr could be checked. Other temperatures are nearly unchecked, and the cold values can be much lower still, as Si₃N₄'s was at 100 K.", "cautions": ["Some of these results are doubtful; see the notes after them."], "at_300_k_w_per_m_k": 0.865, "along_x_y_and_z_at_300_k_w_per_m_k": [0.808, 0.892, 0.894], "by_temperature_w_per_m_k": {"100 K": 0.46, "150 K": 0.62, "200 K": 0.73, "250 K": 0.808, "300 K": 0.865, "400 K": 0.938, "500 K": 0.981, "600 K": 1.01}, "notes_on_the_results": {"cautions": ["In this cell, some interpolated modes away from Γ are imaginary, and are left out.", "In this cell, halving or doubling the Gaussian changes the value at 300 K by 11%.", "In this cell, halving or doubling the Gaussian changes the value at 100 K by 21%."]}}, "dielectric_response": {"method": "Perturbation theory in r²SCAN+rVV10 by our DFT code, on a shifted 2×2×2 mesh, with the ions' part from the harmonic modes at Γ. One soft mode can dominate that part in a cell.", "known_error": "These weren't themselves checked against measurements. In 356 oxide cells both constants were a median 2% above those of a method in VASP, whose static constant erred by about 25% against measured oxides. That one was 1.6 to 1.8 times too high for five of nine films with much La or Zr, and only 0.4 to 0.6 of the four highest measured constants, those of Nb₂O₅, SrTa₂O₆, LaLuO₃ and a bismuth borate.", "electronic_dielectric_constant": 3.79, "static_dielectric_constant": 16.0, "mean_born_charges_e": {"O": -2.28, "Si": 3.51, "Zr": 4.95}}, "run_times": ["r²SCAN+rVV10 relaxation, perturbation theory with a field and Allen–Feldman sums in our DFT code (102 atoms): 551 s on 16 vCPUs (AMD EPYC)."]}